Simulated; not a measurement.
{"formula": "Zr2Nb", "space_group": "C2/m", "property": "optical response and colour of a metal", "method": {"name": "r²SCAN", "program": "dft", "known_error": "In our tests on 21 metals, its reflectance near 633 nm missed the measured one by 4 percentage points in the median, but by 19 to 28 in copper, TiN and AuAl₂, and in an earlier test by 38 in VN."}, "notes": ["The spectrum is that of independent particles, without local fields or spin–orbit coupling. The free electrons' damping isn't calculated, but taken as 0.1 eV. The transitions between bands are smeared by 0.1 eV, and their lifetimes, which would smooth peaks and dips, are left out.", "A reflectance is a flat surface's at normal incidence, and the colour is that of its mirror reflection in daylight. They and ε are means over polarisations. The film is free-standing and has that mean ε, and the sunlight is AM1.5G. The sphere is far smaller than the wavelength, and a value for a range is a mean over photon energy.", "The lowest plasmon is taken as the first energy at which ε₁ rises through zero with an ε₂ under 2, or under 5 if that zero is sharp. The strongest peak of energy loss can lie far higher. Over 8 eV ε₁ often grazes zero, so the plasmon can be many eV wide, and another zero could have counted. Its energy hasn't been tested against measurement."], "caution": "The crystal's structure or ground state is in some doubt; see the notes after the results.", "structure": {"cell": {"a": 10.475, "b": 4.925, "c": 6.07, "beta": 124.97}, "sites": [["Zr", "4i", 0.0319, 0, 0.2812], ["Zr", "4i", 0.3297, 0, 0.9155], ["Nb", "4i", 0.3566, 0, 0.4327]], "relaxed_in": "r²SCAN", "starting_structure": "a calculated one from the Alexandria database"}, "values": {"unscreened_plasma_energy_of_free_electrons_eV": 4.03, "least_unscreened_plasma_energy_over_polarisations_eV": 3.62, "polarisation_of_plasmon_and_onset": "in the direction in which the crystal conducts best", "lowest_plasmon_eV": 17.61, "interband_onset_eV": null, "reflectance_percent": {"450 nm": 52, "550 nm": 53, "633 nm": 56, "650 nm": 58}, "permittivity_at_633_nm": {"ε1": -4.3, "ε2": 17}, "interband_ε2": {"0.5 eV": 128, "0.75 eV": 80, "1 eV": 57, "1.25 eV": 36, "1.5 eV": 26, "2 eV": 17, "3 eV": 18, "5 eV": 9.6}, "plasmonic_quality_−ε1/ε2_at_633_nm": 0.25, "colour_CIELAB": {"L*": 78, "a*": 2, "b*": 1, "C*": 2}, "sunlight_absorbed_by_an_opaque_piece_percent": 35, "daylight_through_a_10_nm_film_percent": 25, "width_of_hyperbolic_range_eV": 0.0, "absorption_of_a_small_sphere_in_water_um2_per_um3": {"400 to 700 nm": 14, "700 to 1350 nm": 3.9}, "mean_interband_ε2_from_800_to_2500_nm": 60}, "ground_state": {"method": "r²SCAN", "program": "dft", "energy_above_hull_meV_per_atom": 75, "magnetic_order": "none"}, "notes_on_the_results": {"notes": ["The free electrons' plasma energy is 4.03 eV (4.4 along b, 4.0 perpendicular to the bc plane and 3.6 along c). The plasmon is given for light polarised in the direction in which the crystal conducts best. That polarisation's ε₁ first rises through zero at 2.13 eV, but with an ε₂ of 17 that is too damped to count as a plasmon. The lowest zero that is sharp, or has little loss, is the plasmon at 17.61 eV.", "For light polarised in the direction in which the crystal conducts best, the ε₂ of the transitions between bands is already over 1 at 0.3 eV, the lowest energy that is looked at, so no onset is given. A clear window, in which it stays under 1 just above the plasmon, is looked for only where the plasmon lies under 5 eV.", "At 633 nm, depending on the polarisation, the reflectance runs from 54 to 59%, a contrast of 6 points by the unrounded values.", "The absorption of a small sphere of it in water has no strong, clear peak between 0.5 and 5 eV, but rises to 51 μm² per μm³ by 5 eV. The sphere's plasmon needs ε₁ near −3.5 and a small ε₂.", "From 2.43 eV to 2.93 eV, ε₁ is negative for one polarisation and positive for another, and that is the widest of several such stretches. But to count as hyperbolic it has to be larger in size than ε₂ in both, and no such range is 0.05 eV wide. Within that stretch it comes nearest at 2.61 eV, where ε is −0.90 + 17i at 5° from c and 0.96 + 18i nearly perpendicular to the bc plane.", "The remaining notes are on the crystal's structure and ground state.", "Another structure of this formula, one from Alexandria in space group P4/nmm, lies 9 meV per atom below the crystal."]}, "run_times": {"this_property": ["r²SCAN single point with independent-particle optics (6 atoms, 480 k-points, 240-point k-mesh for the optics, 105 bands, k·p interpolation between the k-points): 95 s on 4 vCPUs (AMD EPYC)."]}}